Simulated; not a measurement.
{"formula": "ZnTa2O6", "space_group": "Imm2", "property": "Seebeck coefficient against doping and temperature", "of": {"carriers": "electrons"}, "method": {"name": "Boltzmann equation at a constant relaxation time, on HSE06's bands with spin–orbit coupling, as our own script fitted them to its levels and r²SCAN's", "program": "The DFT code and BoltzTraP2 26.3.1", "known_error": "In our only tests with gaps over 1 eV in r²SCAN, on three oxides and TiCoSb, whose gaps reach 2.2 eV, it fell short of all 14 measured coefficients, typically by a third."}, "notes": ["BoltzTraP2 interpolated the bands from 282 k-points that symmetry leaves distinct, and misses further points near the edges by about 1 meV.", "Each mass is that of one parabolic band with as many electrons and the same conductivity or Seebeck coefficient.", "The values without an axis are for grains of all orientations side by side.", "While one sign of carrier conducts, the coefficient depends on how the relaxation time changes with energy, and not on its length. The second set of values has scattering in proportion to the density of states, which in doped crystals missed measurements by more, nearly always falling short, and sometimes had the wrong sign.", "The highest power factor is sought among the dopings of 10¹⁷ to 10²¹ per cm³ that give the coefficient the carriers' own sign, and leave the Fermi level within 0.5 eV of the gap.", "Doping only moves the Fermi level in the static crystal's bands, which is crude at 10²¹ per cm³. Phonon drag and polarons are left out, and whether the crystal can be so doped or so heated isn't calculated.", "The remaining notes are on the crystal's structure and ground state.", "In a wide-gap oxide of Ti, V, Nb, Ta, Mo or W, the gap in r²SCAN is typically 0 to 15% below the measured edge of absorption, by our tests."], "values": {"net_doping_per_cm3": [1e+18, 1e+19, 1e+20, 1e+21], "seebeck_coefficient_microvolt_per_K": {"300 K": [-578, -385, -222, -69], "600 K": [-695, -498, -303, -118], "900 K": [-740, -542, -344, -152]}, "seebeck_coefficient_with_scattering_by_density_of_states_microvolt_per_K": {"300 K": [-444, -251, -100, -61], "600 K": [-596, -400, -220, -93], "900 K": [-672, -474, -283, -115]}, "seebeck_coefficient_by_axis_microvolt_per_K": {"a": {"300 K": [-583, -390, -225, -69], "600 K": [-697, -499, -304, -118], "900 K": [-743, -545, -347, -156]}, "b": {"300 K": [-578, -386, -222, -70], "600 K": [-696, -498, -303, -117], "900 K": [-739, -540, -343, -150]}, "c": {"300 K": [-570, -378, -219, -69], "600 K": [-693, -495, -301, -117], "900 K": [-739, -541, -343, -152]}}, "conductivity_over_relaxation_time_1e18_per_ohm_m_s": {"300 K": [0.031, 0.31, 3.1, 31], "600 K": [0.03, 0.3, 3.0, 29], "900 K": [0.029, 0.29, 2.9, 27]}, "conductivity_over_relaxation_time_by_axis_1e18_per_ohm_m_s": {"a": {"300 K": [0.025, 0.26, 2.6, 27], "600 K": [0.026, 0.26, 2.6, 25], "900 K": [0.025, 0.25, 2.5, 24]}, "b": {"300 K": [0.043, 0.43, 4.4, 44], "600 K": [0.043, 0.43, 4.3, 42], "900 K": [0.041, 0.41, 4.1, 39]}, "c": {"300 K": [0.023, 0.23, 2.2, 22], "600 K": [0.022, 0.22, 2.2, 21], "900 K": [0.021, 0.21, 2.1, 19]}}, "fermi_level_above_the_conduction_band_bottom_eV": {"300 K": [-0.09, -0.03, 0.04, 0.17], "600 K": [-0.26, -0.14, -0.01, 0.16], "900 K": [-0.45, -0.27, -0.09, 0.13]}, "conductivity_mass_in_electron_masses": {"300 K": [0.92, 0.92, 0.91, 0.91], "600 K": [0.92, 0.92, 0.92, 0.96], "900 K": [0.97, 0.97, 0.98, 1.0]}, "seebeck_mass_in_electron_masses": {"300 K": [1.9, 2.0, 2.5, 2.4], "600 K": [2.4, 2.4, 2.4, 2.2], "900 K": [2.2, 2.2, 2.2, 2.1]}, "highest_power_factor_over_relaxation_time_1e10_W_per_m_K2_s": {"300 K": 22, "600 K": 45, "900 K": 64}, "doping_at_that_power_factor_per_cm3": {"300 K": 4e+20, "600 K": 6e+20, "900 K": 8e+20}, "seebeck_coefficient_at_that_power_factor_microvolt_per_K": {"300 K": -138, "600 K": -163, "900 K": -171}, "gap_of_these_bands_eV": 4.41}, "structure": {"cell": {"a": 5.625, "b": 7.483, "c": 5.152}, "sites": [["Zn", "2a", 0, 0, 0], ["Ta", "4d", 0, 0.2562, 0.468], ["O", "2a", 0, 0, 0.6196], ["O", "2b", 0, 0.5, 0.352], ["O", "8e", 0.2277, 0.1842, 0.1815]], "relaxed_in": "r²SCAN", "starting_structure": "a calculated one from the Alexandria database"}, "ground_state": {"method": "r²SCAN", "program": "dft", "energy_above_hull_meV_per_atom": 47, "magnetic_order": "none"}, "notes_on_the_results": {"notes": ["The bands are r²SCAN's, corrected by a fit to HSE06's own levels at 58 k-points. Near the edges the fit misses a point that is left out of it by about 3 meV, on average.", "The bands have a gap of 4.41 eV, against a gap of 3.34 eV in r²SCAN with spin–orbit coupling.", "Within 0.3 eV of their bottom, the conduction bands have minima at Γ (one valley) and at the zone-boundary point k = (0.5, 0, 0.5) (2 valleys, in one spin–orbit branch, 0.08 eV higher). Here k is in the reciprocal axes of the conventional cell. Valleys with a barrier of under 15 meV between them count as one. Where the coupling parts the spins, a valley that is named for a point may lie beside it.", "The remaining notes are on the crystal's structure and ground state.", "The crystal lies 47 meV per atom above another structure of this formula, a measured one (COD 2002311) in space group Pbcn."]}, "run_times": {"this_property": ["r²SCAN+SOC single point with band energies, 4 runs (9 atoms, 75 k-points): from 5 s (bands at 24 k-points) to 15 s (bands at 167 k-points) on 16 vCPUs (AMD EPYC), summing to 34 s.", "r²SCAN+SOC single point with band energies, 2 runs (9 atoms, 75 k-points): 18 s (bands at 13 k-points) and 18 s (bands at 4 k-points) on 4 vCPUs (Intel Xeon).", "Gaussian-process model of a hybrid's correction to the bands, 3 runs: 3 s each on 4 vCPUs (AMD EPYC), summing to 9 s.", "HSE06+SOC single point with band energies, 2 runs (9 atoms, 48 k-points, light settings): 45 s (bands at 20 k-points) and 76 s (bands at 25 k-points) on 16 vCPUs.", "BoltzTraP2, band interpolation and Boltzmann transport (9 atoms, 20 bands, 282 irreducible k-points): 16 s on 4 vCPUs (AMD EPYC).", "BoltzTraP2, band interpolation and search for valleys (9 atoms, 20 bands, 282 irreducible k-points): 5 s on 4 vCPUs (AMD EPYC).", "Together these used 46 vCPU-minutes."]}}